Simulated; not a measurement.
{"formula": "CdAlBiTe", "space_group": "R3m", "property": "surface energy and band edges", "of": {"face": "(0 1 -1 5)", "terminations": ["Cd, with Te at 0.26 Å beneath it as cut", "Bi, with Al at 0.42 Å beneath it as cut"]}, "method": {"name": "r²SCAN+rVV10 on a slab", "program": "dft"}, "notes": ["The cut breaks 2.2 Al–Bi (2.75 Å), 2.2 Al–Te (2.65 Å) and 2.2 Cd–Te (2.83 Å) bonds per nm², for the two new faces together.", "The slab's two sides differ, so its energy and stress are their means, and any pair of numbers is in the order of the terminations.", "The slab is bare and stoichiometric. A learned potential (PET-OMat) chose its cut.", "The values leave out spin–orbit coupling.", "The remaining notes are on the crystal's structure and ground state.", "Without spin–orbit coupling, the gap in r²SCAN+rVV10 of a compound of Pb, Bi or Po can be far wider than the real one, as it is in PbTe and Bi₂Te₃.", "With spin–orbit coupling a gap in r²SCAN+rVV10 is usually too narrow, so it needn't be nearer the real one than the gap without."], "caution": "Some of these results are doubtful; see the notes after them.", "values": {"mean_surface_energy_J_per_m2": null, "ionisation_energy_eV": null, "electron_affinity_eV": null}, "structure": {"cell": {"a": 4.523, "c": 22.387}, "sites": [["Cd", "3a", 0, 0, 0], ["Al", "3a", 0, 0, 0.4989], ["Bi", "3a", 0, 0, 0.1271], ["Te", "3a", 0, 0, 0.6175]], "relaxed_in": "r²SCAN+rVV10", "starting_structure": "a calculated one, made by putting other elements into a structure from the Materials Project or the Crystallography Open Database and relaxing it with the learned potential PET-OMat", "slab": {"atoms": 28, "thickness_A": 20.6, "surface_cell": {"a": 4.52, "b": 10.17, "gamma": 77.2}}}, "ground_state": {"method": "r²SCAN+rVV10", "program": "dft", "energy_above_hull_meV_per_atom": 12, "magnetic_order": "none"}, "notes_on_the_results": {"notes": ["As cut, the slab seems to have an electric field inside, from a polar cut or from charge that passes between its sides, and it wasn't relaxed. Another termination of this face needn't have one. Such a field tilts a slab's levels, and makes its energy depend on its thickness. So its figures are unreliable, and none is given as a value."], "on_the_method": {"known_error": "None applies, since it gives no value."}}, "run_times": {"this_property": ["The learned potential PET-OMat, first guess at the structure, which DFT may not use (4 atoms): 10 s on 4 vCPUs (AMD EPYC).", "The learned potential PET-OMat, screening and relaxations of candidate slabs, 4 runs (at most 128 atoms): from 46 s (1 face) to 2.6 min (12 faces) on 16 vCPUs (AMD EPYC), summing to 5.2 min.", "r²SCAN+rVV10 relaxation in a fixed cell, 5 runs (cell with vacuum): from 26 s (16 atoms, 15 k-points, 5 steps) to 67 s (40 atoms, 9 k-points, 5 steps) on 16 vCPUs (AMD EPYC), summing to 4.2 min.", "r²SCAN+rVV10 single point, 16 runs: from 15 s (16 atoms, 15 k-points, cell with vacuum) to 3.2 min (48 atoms, 42 k-points, cell with vacuum) on 16 vCPUs, summing to 20 min.", "r²SCAN+rVV10 single point, 7 runs: from 15 s (4 atoms, 252 k-points) to 86 s (4 atoms, 1,584 k-points) on 4 vCPUs (AMD EPYC), summing to 4.3 min.", "r²SCAN+rVV10 single point with band energies, 2 runs (cell with vacuum): 78 s (40 atoms, 16 k-points, bands at 20 k-points) and 2.5 min (24 atoms, 84 k-points, bands at 29 k-points) on 16 vCPUs (AMD EPYC).", "r²SCAN+rVV10 single point with band energies, 2 runs (4 atoms, bands at 1 k-point): 8 s (108 k-points) and 9 s (196 k-points) on 4 vCPUs (AMD EPYC).", "HSE06 single point (4 atoms, 108 k-points): 13 s on 16 vCPUs (AMD EPYC).", "HSE06 single point, 2 runs (cell with vacuum): 10 min (16 atoms, 15 k-points) and 17 min (28 atoms, 9 k-points) on 16 vCPUs (AMD EPYC).", "Together these used 16 vCPU-hours.", "These runs were for 6 cuts of its faces together."]}}